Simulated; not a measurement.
{"formula": "Y3Sn4", "space_group": "Cmcm", "property": "plasma frequency and Fermi velocity", "method": {"name": "r²SCAN", "program": "The DFT code and BoltzTraP2 26.3.1", "known_error": "In our tests on 28 metals, its plasma frequencies missed the measured ones by 13% in the median and were mostly too high, most of all in the magnets Fe and FeSn, at 1.7 and 2.6 times the measured."}, "notes": ["BoltzTraP2 interpolated the bands from 707 irreducible k-points. The sums over the Fermi surface are at 300 K, without spin–orbit coupling. The plasma frequency is Drude's, unscreened. All electrons are taken to have one mean free path λ, which isn't calculated. Correlations that make electrons heavier are left out."], "values": {"plasma_frequency_eV": 2.87, "rms_fermi_velocity_1e5_m_per_s": 5.16, "resistivity_times_mean_free_path_1e-16_ohm_m2": 32.3, "lowest_plasma_frequency_eV": 2.48, "highest_plasma_frequency_eV": 3.16, "resistivity_times_mean_free_path_along_best_axis_1e-16_ohm_m2": 27.2, "resistivity_times_mean_free_path_along_worst_axis_1e-16_ohm_m2": 40.9}, "structure": {"cell": {"a": 4.33, "b": 11.439, "c": 15.507}, "sites": [["Y", "4c", 0, 0.0629, 0.25], ["Y", "8f", 0, 0.3369, 0.0973], ["Sn", "4a", 0, 0, 0], ["Sn", "4c", 0, 0.7963, 0.25], ["Sn", "8f", 0, 0.3725, 0.6081]], "relaxed_in": "r²SCAN", "starting_structure": "a calculated one, made by putting other elements into a structure from the Materials Project or the Crystallography Open Database and relaxing it with the learned potential PET-OMat"}, "ground_state": {"method": "r²SCAN", "program": "dft", "energy_above_hull_meV_per_atom": 13, "magnetic_order": "none"}, "notes_on_the_results": {"notes": ["The plasma frequency is 3.16 eV along a, 2.93 along c and 2.48 along b, with a root mean square of 2.87. On their own k-mesh, these sums have 0.33 states per eV and atom at the Fermi level.", "The resistivity times λ is 27.2 × 10⁻¹⁶ Ω m² along a, 31.5 along c and 40.9 along b, with a harmonic mean of 32.3."]}, "run_times": {"this_property": ["r²SCAN single point with band energies, 7 runs (14 atoms, 180 k-points): from 21 s (bands at 280 k-points) to 54 s (bands at 707 k-points) on 16 vCPUs, summing to 4.2 min.", "BoltzTraP2, band interpolation and Boltzmann transport, 4 runs (14 atoms, 8 bands): from 3 s (50 irreducible k-points) to 5 s (707 irreducible k-points) on 4 vCPUs (Intel Xeon), summing to 15 s.", "Together these used 69 vCPU-minutes."]}}